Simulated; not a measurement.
{"formula": "CeNiSn", "space_group": "P6_3/mmc", "property": "altermagnetism and spin splitting", "method": {"name": "r²SCAN", "program": "dft", "known_error": "Its classing of a given order agreed with a second analysis for all 137 antiferromagnets in our tests, so it is as sure as the calculated order and structure."}, "notes": ["The values leave out spin–orbit coupling.", "The remaining notes are on the crystal's structure and ground state.", "A real form can lie above another if it is made at high pressure or temperature. DFT can also misrank two forms, as r²SCAN puts rutile above anatase, and hcp Co above bcc.", "r²SCAN leaves the 4f electron of trivalent Ce at the Fermi level, which can make an insulator a metal. A partly filled 4f shell has several states in r²SCAN, and a calculation can end in one that is up to 0.1 eV per atom above the lowest.", "r²SCAN can give a metal moments that are too large, or that the real one lacks, and can choose the wrong order."], "structure": {"cell": {"a": 4.525, "c": 7.622}, "sites": [["Ce", "2a", 0, 0, 0], ["Ni", "2c", "1/3", "2/3", 0.25], ["Sn", "2d", "1/3", "2/3", 0.75]], "relaxed_in": "r²SCAN", "starting_structure": "a calculated one from the Materials Project"}, "values": {"is_altermagnet": false, "largest_spin_moment_within_a_sphere_μB": 0.89, "best_other_order_less_best_altermagnet_meV_per_magnetic_atom": -7.9}, "ground_state": {"method": "r²SCAN", "program": "dft", "energy_above_hull_meV_per_atom": 80, "magnetic_order": "antiferromagnetic"}, "notes_on_the_results": {"notes": ["In the calculated order, spins are parallel out to 3.81 Å, and opposed in 2/3 of the Ce–Ce pairs at 4.52 Å and in 2/3 at 5.92 Å. The real crystal's pattern can be another.", "It isn't an altermagnet, since a translation takes one spin's atoms to the other's, which makes the two spins' bands the same at every k-point. Of the orders that were searched, the best altermagnet lies 7.9 meV per Ce higher. That compares the best order of each sort on the structure and k-points of the search's rougher runs, and so leaves out what each gains by relaxing.", "The remaining notes are on the crystal's structure and ground state.", "The crystal lies 80 meV per atom above another structure of this formula, one built by analogy with a form of ThNiSn, in space group F-43m."]}}